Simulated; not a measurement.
{"formula": "TlCrGeSe3", "space_group": "P2_1/m", "property": "refractive index and optical absorption", "method": {"name": "r²SCAN+rVV10 by independent particles, moved to HSE06's gap, without excitons, local fields, phonons or spin–orbit coupling", "program": "dft", "known_error": "In our test on PbTe, whose gap spin–orbit coupling nearly closes, this method falsely made it a solar cell of 28% efficiency."}, "notes": ["In a magnet one shift for all transitions is crude, and those within an ion's own shell, which colour many such crystals, are missing. With Tl, spin–orbit coupling could lower the edge by anything from almost nothing to about 1.2 eV, and no value from this spectrum is corrected for that. If p, d or f levels of Tl form a band edge, spin–orbit coupling mixes them, which can brighten a weak or forbidden transition, though not one that parity forbids, and can shrink the spread between polarisations.", "Spin–orbit coupling, which is left out, may change the gap and this spectrum.", "HSE06 can open a false gap in a magnetic chalcogenide, pnictide or intermetallic compound of V, Cr, Fe, Co or Ni that is really a metal, or make a real gap far too wide: in one of our tests three times the measured one.", "The onsets share the error of HSE06's gap. In our tests on 44 magnetic insulators of 3d metals, HSE06 missed the measured gap, mostly an edge of absorption, by 0.7 eV on average, and was usually too wide.", "Coordinates of k are in the reciprocal axes of the conventional cell.", "The remaining notes are on the crystal's structure and ground state.", "r²SCAN+rVV10 can choose the wrong magnetic order, or give one to a crystal that really has none."], "caution": "Some of these results are doubtful; see the notes after them.", "structure": {"cell": {"a": 8.213, "b": 3.749, "c": 10.143, "beta": 108.67}, "sites": [["Tl", "2e", 0.2237, 0.25, 0.2626], ["Cr", "2e", 0.631, 0.25, 0.1547], ["Ge", "2e", 0.1325, 0.25, 0.5539], ["Se", "2e", 0.1424, 0.25, 0.7984], ["Se", "2e", 0.5924, 0.25, 0.8996], ["Se", "2e", 0.6469, 0.25, 0.4141]], "relaxed_in": "r²SCAN+rVV10", "starting_structure": "a calculated one from the Open Quantum Materials Database"}, "values": {"refractive_index_at_long_wavelengths": 3.5, "electronic_permittivity": 12.3, "refractive_index_at_589_nm": 4.03, "refractive_index_at_589_nm_by_polarisation": {"at 34° from c": 3.6, "at 52° from a": 3.78, "along b": 4.64}, "birefringence_at_long_wavelengths": 0.567, "birefringence_at_589_nm": 1.033, "abbe_number": null, "onset_of_direct_absorption_at_1_per_μm_eV": 0.79, "onset_above_band_gap_eV": 0.41, "onset_of_direct_absorption_at_10_per_μm_eV": 1.76, "direct_absorption_at_589_nm_per_μm": 29, "efficiency_of_an_ideal_solar_cell_0.5_μm_thick_by_direct_absorption_percent": 6.5}, "ground_state": {"method": "r²SCAN+rVV10", "program": "dft", "energy_above_hull_meV_per_atom": 13, "magnetic_order": "ferromagnetic"}, "notes_on_the_results": {"notes": ["Spin–orbit coupling takes much of r²SCAN+rVV10's gap, so this spectrum, which lacks it, may be far from the real one.", "Every transition is moved up by 0.31 eV, which makes the least direct gap 0.75 eV, as in HSE06. The band gap in HSE06 is 0.38 eV, and without phonons nothing is absorbed between the two.", "The transition across r²SCAN+rVV10's least direct gap, at a point near k = (0.48, 0.12, −0.03), is weak: its Kane energy 2|p|²/m is 0.52 eV, as a mean over polarisations. The first transition at that point whose mean Kane energy is 1 eV or more lies 1.14 eV higher.", "Some polarisation reaches 1 per μm at 0.75 eV, and at 1.21 eV all of them do, a spread of 0.46 eV. The first polarisation lies along b and the last nearly perpendicular to the ab plane, 90° apart.", "Up to 8 eV, the mean ε₂, smoothed by 0.1 eV, has peaks of 11 at 2.5 eV and 15 at 3.9 eV.", "Light of 589 nm lies above the direct gap, so the index there is the real part of a complex one, which we haven't tested and which can change fast with the wavelength. The mean index doesn't rise from 656 nm to 486, where it is 4.28 and 3.64, so it has no Abbe number.", "Sunlight (AM1.5G) offers 67.2 mA/cm² above the band gap of 0.38 eV, of which a film 500 nm thick on a mirror, with no reflection at its front, absorbs 53.0 by direct transitions. With only the radiative loss of a perfect absorber with that gap, a film's efficiency would be 6.5%.", "The remaining notes are on the crystal's structure and ground state.", "Calculated moments can open a gap as narrow as this crystal's in one that is really a metal, as r²SCAN's do in TaSe₂, though a real gap may also be wider."]}, "run_times": {"this_property": ["HSE06 single point with band energies, 4 runs (12 atoms, 30 k-points, spin-polarised): from 78 s (bands at 10 k-points) to 1.8 min (bands at 16 k-points) on 16 vCPUs (Intel Xeon), summing to 6.4 min.", "PBEsol+U single point, 6 runs (12 atoms, 12 k-points, spin-polarised): 9 to 22 s each on 4 vCPUs (Intel Xeon), summing to 88 s.", "PBEsol+U search for the lowest filling of the orbitals (12 atoms, 12 k-points, spin-polarised, light settings): 15 s on 4 vCPUs (Intel Xeon).", "r²SCAN+rVV10 single point with independent-particle optics (12 atoms, 144 k-points, 72-point k-mesh for the optics, 157 bands, k·p interpolation between the k-points, spin-polarised): 80 s on 16 vCPUs (Intel Xeon).", "r²SCAN+rVV10 single point with independent-particle optics (12 atoms, 144 k-points, 1 k-point for the optics, 26 empty bands, spin-polarised): 72 s on 16 vCPUs (Intel Xeon).", "Together these used 2.5 vCPU-hours."]}}